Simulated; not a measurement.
{"material": "HfZn₂ on 6H-SiC(000-1)", "family": "contacts to silicon carbide", "design": {"semiconductor": "6H-SiC", "face": "(000-1)", "contact": "HfZn2"}, "name": "HfZn₂ on 6H-SiC(000-1)", "semiconductor": "6H-SiC", "semiconductor_face": "(000-1)", "contact": "HfZn2", "contact_structure": "relaxed from COD 7221109", "contact_space_group": "Fd-3m", "spin": "none, so any magnetic order is left out", "terminating_element": null, "segregated_element": null, "method": "Periodic cells of alternating semiconductor and contact, each with two interfaces and its own orientation of the contact, which takes the strain. The learned potential PET-MAD chose each cell's endings and arrangement. Our DFT code then relaxed all but the semiconductor's middle in r²SCAN (PAW, 480 eV). A barrier joins r²SCAN's Fermi level to the bulk's HSE06 band edges through the electrostatic potential in that middle, with spin–orbit coupling in the valence edge. It is the named face's, and the interface energy is the mean of that face's and the opposite one's. The interface energy is against the bulk semiconductor and the strained contact, whose strain energy is the learned potential's, at the chemical potentials given, which are in the middle of any range that is left free, and against the pure element for any added atoms. That with no reservoir has each cell at the potentials that favour it least, of those that the two crystals allow. A relaxation has settled once its forces are under 0.12 eV/Å and the next step promises under 0.03 eV, or once they are under 0.35 eV/Å and two steps have gained under 0.03 eV.", "check_against_measurements": {"summary": "This method failed its comparison with measurements on such contacts. Against 8 published barriers of cleanly laid or reacted contacts on bare 6H-SiC, it was 0.39 eV off (root mean square), and 0.18 eV too high on average. Seven more, on oxygen-covered 3C-SiC, were 0.71 eV too low. Over all 15, the difference between two contacts was 0.51 eV off, which is worse than the 0.41 eV of predicting none, and had the right sign in only 12 of 23 pairs that differ by 0.2 eV or more. Most compounds, and interface energies, are unchecked. The calculated gaps are 0.11 to 0.14 eV under the measured ones in Hara's thesis (Kyoto University). So these values are this method's, and aren't known to be a real contact's.", "properties": {}}, "notes": ["with one cell, the barrier is that of the arrangement found, and another search could give a different one", "on this polar face the barrier is rough, as the potential's slope in the semiconductor's middle is followed in a straight line to the face", "every interface is clean and at 0 K; the search lets the outer 3 to 4 Å of each crystal mix, which for a reactive metal can take up most or all of the contact, as that may be only 11 Å thick", "the search is short and can miss the lowest arrangement, and the barriers have no image lowering or band bending", "the k-mesh is shifted to leave out the zone's centre, so states at a band's very edge aren't sampled; a negative barrier means that the Fermi level lies in the band, and its size is rough", "VASP supplied the band edges' small steps from the k-mesh to the true extrema, and the spin–orbit shift", "the search could add or remove outer atoms, so the element that meets the contact needn't be the one that usually ends this face"], "electron_barrier_eV": 0.31, "hole_barrier_eV": 2.6, "hse06_band_gap_eV": 2.91, "interface_energy_J_per_m2": 0.77, "interface_energy_with_no_reservoir_J_per_m2": 1.14, "values_are": "means over the cells", "cells_without_a_result": 0, "barrier_standard_error_eV": 0.27, "barrier_standard_error_is": "from the 0.27 eV by which such a contact's cells usually scatter", "chemical_potentials_against_the_elements_eV": {"Si": -0.36, "C": -0.36, "Hf": -0.38, "Zn": -0.19}, "cells": [{"contact_face": "(111)", "contact_strains_percent": [3.5, 3.5], "area_angstrom2": 24.6, "formula": "C27Hf9Si27Zn12", "electron_barrier_eV": 0.31, "hole_barrier_eV": 2.6, "interface_energy_J_per_m2": 0.77, "rough_electron_barrier_at_the_opposite_face_eV": 0.83, "k_mesh": [6, 6, 1], "largest_force_eV_per_angstrom": 0.103, "relaxation_settled": true, "thickest_mixed_layer_angstrom": 0.0, "contact_atoms": 21, "contact_atoms_over_3.6_angstrom_from_the_semiconductors": 15, "structure_from_the_learned_potential": {"lattice_angstrom": [[4.615, 2.664, 0.0], [-4.615, 2.664, 0.0], [-1.539, 0.871, 37.09]], "species": ["Zn", "Zn", "Zn", "Hf", "Zn", "Hf", "Si", "Si", "Si", "C", "C", "C", "Si", "Si", "Si", "C", "C", "C", "Si", "Si", "Si", "C", "C", "C", "Si", "Si", "Si", "C", "C", "C", "Si", "Si", "Si", "C", "C", "C", "Si", "Si", "Si", "C", "C", "C", "Si", "Si", "Si", "C", "C", "C", "Si", "Si", "Si", "C", "C", "C", "Si", "Si", "Si", "C", "C", "C", "Hf", "Hf", "Hf", "Zn", "Zn", "Zn", "Hf", "Zn", "Hf", "Zn", "Zn", "Zn", "Hf", "Zn", "Hf"], "cartesian_positions_angstrom": [[-0.019, 0.893, -14.703], [2.315, 2.244, -14.703], [-2.293, 2.214, -14.703], [-0.005, 3.553, -12.772], [-1.545, 0.892, -12.556], [-3.078, 3.555, -12.34], [1.528, 4.385, -10.385], [-0.046, 1.814, -10.385], [-1.484, 4.464, -10.386], [1.538, 0.891, -9.83], [-0.001, 3.555, -9.725], [3.076, 3.555, -9.724], [-3.076, 3.555, -7.904], [3.077, 3.554, -7.849], [0.0, 3.554, -7.844], [-1.545, 2.671, -7.254], [1.538, 2.658, -7.254], [-4.607, 2.67, -7.254], [-1.542, 2.668, -5.35], [0.006, 0.004, -5.35], [1.539, 2.66, -5.35], [1.539, 0.889, -4.718], [-1.538, 0.889, -4.726], [0.0, 3.554, -4.726], [1.538, 0.888, -2.831], [-1.538, 0.888, -2.831], [0.0, 3.553, -2.831], [0.0, 1.776, -2.204], [1.538, 4.441, -2.204], [-1.538, 4.441, -2.204], [0.0, 1.776, -0.317], [1.538, 4.441, -0.317], [-1.538, 4.441, -0.317], [-1.538, 2.664, 0.307], [0.0, 0.0, 0.307], [1.538, 2.664, 0.307], [-1.538, 2.664, 2.2], [0.0, 0.0, 2.2], [1.538, 2.664, 2.2], [0.0, 1.776, 2.831], [1.538, 4.441, 2.831], [-1.538, 4.441, 2.831], [-0.0, 1.774, 4.713], [1.538, 4.438, 4.713], [-1.538, 4.439, 4.713], [1.538, 0.886, 5.349], [-1.538, 0.886, 5.35], [-0.0, 3.55, 5.35], [-1.539, 0.884, 7.221], [1.538, 0.884, 7.22], [-0.001, 3.55, 7.221], [1.539, 2.661, 7.854], [-1.539, 2.662, 7.855], [-4.615, 2.66, 7.855], [1.514, 2.649, 9.733], [0.001, 0.027, 9.734], [-1.513, 2.649, 9.735], [-1.534, 0.889, 10.397], [0.001, 3.546, 10.398], [1.534, 0.888, 10.399], [3.077, 1.775, 11.994], [-3.075, 1.774, 11.997], [0.002, 1.776, 12.399], [-2.332, 3.085, 14.332], [0.034, 4.426, 14.333], [2.304, 3.139, 14.334], [-0.002, 1.772, 15.767], [-1.538, 4.436, 16.305], [-3.073, 1.77, 16.848], [-0.772, 0.435, 18.352], [1.545, 1.773, 18.354], [-0.77, 3.11, 18.354], [-3.082, 1.768, 19.881], [-0.002, 1.768, 20.375], [-1.537, 4.431, 20.996]]}, "structure_relaxed_in_r2scan": {"lattice_angstrom": [[4.615, 2.664, 0.0], [-4.615, 2.664, 0.0], [-1.571, 0.86, 37.162]], "species": ["Zn", "Zn", "Zn", "Hf", "Zn", "Hf", "Si", "Si", "Si", "C", "C", "C", "Si", "Si", "Si", "C", "C", "C", "Si", "Si", "Si", "C", "C", "C", "Si", "Si", "Si", "C", "C", "C", "Si", "Si", "Si", "C", "C", "C", "Si", "Si", "Si", "C", "C", "C", "Si", "Si", "Si", "C", "C", "C", "Si", "Si", "Si", "C", "C", "C", "Si", "Si", "Si", "C", "C", "C", "Hf", "Hf", "Hf", "Zn", "Zn", "Zn", "Hf", "Zn", "Hf", "Zn", "Zn", "Zn", "Hf", "Zn", "Hf"], "cartesian_positions_angstrom": [[-0.015, 0.908, -14.723], [2.327, 2.26, -14.716], [-2.269, 2.227, -14.729], [-0.017, 3.548, -12.753], [-1.538, 0.903, -12.578], [-3.079, 3.551, -12.353], [1.524, 4.368, -10.406], [-0.061, 1.823, -10.404], [-1.472, 4.464, -10.407], [1.535, 0.887, -9.848], [-0.003, 3.552, -9.699], [3.074, 3.55, -9.717], [-3.08, 3.551, -7.913], [3.073, 3.552, -7.853], [-0.002, 3.552, -7.837], [-1.551, 2.668, -7.246], [1.537, 2.652, -7.245], [-4.609, 2.67, -7.245], [-1.546, 2.667, -5.351], [0.005, 0.004, -5.35], [1.538, 2.657, -5.35], [1.538, 0.888, -4.712], [-1.539, 0.888, -4.722], [-0.001, 3.552, -4.722], [1.538, 0.888, -2.831], [-1.538, 0.888, -2.831], [0.0, 3.553, -2.831], [0.0, 1.776, -2.204], [1.538, 4.441, -2.204], [-1.538, 4.441, -2.204], [0.0, 1.776, -0.317], [1.538, 4.441, -0.317], [-1.538, 4.441, -0.317], [-1.538, 2.664, 0.307], [0.0, 0.0, 0.307], [1.538, 2.664, 0.307], [-1.538, 2.664, 2.2], [0.0, 0.0, 2.2], [1.538, 2.664, 2.2], [0.0, 1.776, 2.831], [1.538, 4.441, 2.831], [-1.538, 4.441, 2.831], [-0.0, 1.776, 4.714], [1.538, 4.44, 4.714], [-1.539, 4.44, 4.714], [1.538, 0.887, 5.346], [-1.538, 0.887, 5.346], [-0.0, 3.552, 5.346], [-1.539, 0.887, 7.228], [1.538, 0.887, 7.228], [-0.0, 3.552, 7.228], [1.539, 2.664, 7.854], [-1.54, 2.664, 7.854], [-4.616, 2.662, 7.855], [1.522, 2.653, 9.74], [-0.002, 0.017, 9.741], [-1.523, 2.655, 9.74], [-1.534, 0.891, 10.386], [-0.0, 3.543, 10.386], [1.531, 0.89, 10.385], [3.078, 1.776, 12.028], [-3.079, 1.776, 12.019], [-0.004, 1.774, 12.276], [-2.308, 3.078, 14.374], [0.036, 4.436, 14.376], [2.311, 3.136, 14.373], [0.019, 1.775, 15.728], [-1.538, 4.44, 16.342], [-3.059, 1.774, 16.888], [-0.764, 0.439, 18.385], [1.544, 1.776, 18.392], [-0.765, 3.108, 18.386], [-3.084, 1.777, 19.928], [-0.017, 1.774, 20.425], [-1.543, 4.444, 21.036]]}}], "notes_on_the_results": {"notes": ["the search could add or remove atoms at the chemical potentials given, as if from a reservoir, and the interface energy includes what that gained; had the two crystals been their only source, with pure elements left over, the same cells would give 1.14 J/m², or less if those elements reacted in turn"]}, "run_times": ["structure search with the learned potential PET-MAD (75 atoms): 511 s on 16 vCPUs (AMD EPYC).", "r²SCAN relaxation in our DFT code (75 atoms): 323 s on 16 vCPUs (Intel Xeon).", "r²SCAN single point in our DFT code (75 atoms): 268 s on 16 vCPUs (Intel Xeon)."]}